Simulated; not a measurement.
{"subject": "Segregation of S in place of Ru to the coincidence interface of RuAl(110) with Si-terminated 3C-SiC(111)", "series": ["Guests in place of Ru at the coincidence interface of RuAl(110) with Si-terminated 3C-SiC(111), in which the guest changes", "S in place of Ru at the interfaces of RuAl (CsCl type), in which the other material or the faces that meet changes"], "method": "Plane-wave PAW r²SCAN, at a cutoff of 450 eV, with no spin–orbit coupling, zero-point energy or entropy. The periodic cell has 316 sites and one guest for every 1.64 nm² of the interface, 12.3 Å from its images. Its size is fixed, and its second interface, whose atoms are held, is 12.6 Å away across the RuAl. The learned potential PET-MAD proposed forms at the interface from 104 starts. r²SCAN relaxed 8 of those forms, mostly the likeliest to be lowest. The perfect crystal, in a cell of 128 sites, was searched likewise. Throughout, the perfect crystal included, the guest replaces one Ru atom. It may prefer another sort of site, which isn't compared here. A guest beside a vacancy wasn't tried, and a large one may lie lower there. Nor was it tried on the sites of the SiC or inside that, where it may lie lower. Relaxations ran to 0.015 eV/Å, looser than the program's default, on 3 k-points with a Gaussian smearing of 0.25 eV. Each energy is a single point on 15 k-points, at a smearing of 0.15 eV, with a search for lower electronic states, extrapolated to no smearing. In those the program solves a few k-points and interpolates to the rest, which isn't its default, and the search's trials take a coarser mesh. The other cells' meshes are about as dense. The other methods are such single points on r²SCAN's lowest structures, scaled to their own volume of RuAl: PBEsol (390 eV, lengths × 0.9975) and RPBE (390 eV, lengths × 1.0131). Neighbours are an element's atoms up to 1.25 times as far as its nearest. A segregation energy is a form's energy less that of the guest's lowest form in the perfect crystal, so a negative one means that the interface binds it. Whether the guest would dissolve or precipitate isn't tested.", "known_errors": "In our tests on 6 cases at interfaces, twice the area moved the lowest segregation energy by 0.04 eV on average (8% of the mean size, and at most 0.11 eV), and the change in the work of separation by 0.07 eV on average (8% of the mean size, and at most 0.18 eV). Harder searches on other potentials found a form over 0.05 eV lower, in the bulk or at the interface, in none of 20 random cases, and on the faces in 4 of 20. None of those tests had a compound wire or SiO2. ", "lab_check": "Too few measurements could be compared to pass or fail our segregation energies at interfaces. Against the only one, a loosely measured enthalpy at Al's interface with Al₂O₃, r²SCAN bound the guest too weakly, by 57% of the measured size.", "clean_interface": {"method": "r²SCAN", "surface_cells_of_wire_and_partner": [13, 20], "angle_between_their_shortest_lattice_vectors_deg": 16.1, "wire_strain_percent": 0, "partner_principal_strains_percent": [0.8, -1.3], "wire_thickness_A": 12.6, "partner_thickness_A": 10.4, "wire_atoms_in_a_full_layer": 26, "wire_atoms_added_at_the_interface": 0, "wires_outer_layers": [{"atoms": 26, "spacing_from_the_partners_first_layer_A": 2.27}], "pairs_across_the_interface": {"Al-C": {"shortest_A": 3.01}, "Al-Si": {"shortest_A": 2.57, "within_2.78_A": {"pairs_per_nm2": 5.5, "mean_A": 2.66}}, "Ru-C": {"shortest_A": 2.39, "within_2.66_A": {"pairs_per_nm2": 2.4, "mean_A": 2.45}}, "Ru-Si": {"shortest_A": 2.36, "within_3.08_A": {"pairs_per_nm2": 14.7, "mean_A": 2.55}}}, "work_of_separation_J_m2": 3.78, "work_of_parting_one_layer_within_the_wire_J_m2": 4.19, "found_by": "learned potentials' searches over translations and the number of the wire's formula units, with the lowest forms relaxed in r²SCAN. The orientation and termination were chosen, and the interface was kept sharp."}, "doubts": ["Some of these results are doubtful; see the notes after them."], "in_the_perfect_crystal": [{"form": "in place of Ru", "r²SCAN": {"site_without_the_guest": {"neighbours": "8 Al at a mean 2.58 Å and 6 Ru at a mean 2.98 Å", "Voronoi_volume_A3": 13.3}, "guest_off_that_site_A": 0.57, "guest_to_neighbours_A": {"Al": [2.34, 2.62, 2.62, 2.62, 2.91, 2.91, 2.92], "Ru": [2.57, 2.58, 2.58]}, "guest_Voronoi_volume_A3": 14.4, "largest_move_of_the_host_A": 0.32, "guest_Bader_charge_e": -1.23, "guest_Hirshfeld_moment_muB": 0.0}, "PBEsol": {"guest_Hirshfeld_moment_muB": 0.0}, "RPBE": {"guest_Hirshfeld_moment_muB": 0.0}}], "at_the_interface": [{"form": "in place of Ru, 0.8 Å from the plane", "such_places_per_nm2": 0.61, "r²SCAN": {"site_without_the_guest": {"neighbours": "1 Si at a mean 2.36 Å, 6 Al at a mean 2.60 Å, 4 Ru at a mean 2.96 Å and 3 C at a mean 3.51 Å", "Voronoi_volume_A3": 14.1}, "guest_off_that_site_A": 0.82, "guest_to_neighbours_A": {"Si": [2.14], "Ru": [2.4], "Al": [2.4, 2.48, 2.79]}, "guest_Voronoi_volume_A3": 15.9, "largest_move_of_the_host_A": 0.28, "guest_Bader_charge_e": -1.49, "guest_Hirshfeld_moment_muB": 0.0, "segregation_energy_eV": -1.41}, "PBEsol": {"guest_Hirshfeld_moment_muB": 0.0}, "RPBE": {"guest_Hirshfeld_moment_muB": 0.0}}, {"form": "in place of Ru, 0.8 Å from the plane", "such_places_per_nm2": 0.61, "r²SCAN": {"site_without_the_guest": {"neighbours": "1 Si at a mean 2.37 Å, 6 Al at a mean 2.56 Å and 4 Ru at a mean 2.98 Å", "Voronoi_volume_A3": 13.8}, "guest_off_that_site_A": 0.65, "guest_to_neighbours_A": {"Si": [2.19], "Al": [2.34, 2.62, 2.8, 2.9], "Ru": [2.43]}, "guest_Voronoi_volume_A3": 15.5, "largest_move_of_the_host_A": 0.25, "guest_Bader_charge_e": -1.48, "guest_Hirshfeld_moment_muB": 0.0, "segregation_energy_eV": -1.39}}, {"form": "in place of Ru, 0.7 Å from the plane", "such_places_per_nm2": 0.61, "r²SCAN": {"site_without_the_guest": {"neighbours": "1 Si at a mean 2.39 Å, 6 Al at a mean 2.58 Å, 4 Ru at a mean 2.96 Å and 3 C at a mean 3.54 Å", "Voronoi_volume_A3": 14.1}, "guest_off_that_site_A": 0.66, "guest_to_neighbours_A": {"Si": [2.16], "Al": [2.38, 2.71, 2.83, 2.92], "Ru": [2.49]}, "guest_Voronoi_volume_A3": 15.9, "largest_move_of_the_host_A": 0.26, "guest_Bader_charge_e": -1.43, "guest_Hirshfeld_moment_muB": 0.03, "segregation_energy_eV": -1.31}}, {"form": "in place of Ru, 0.8 Å from the plane", "such_places_per_nm2": 0.61, "r²SCAN": {"site_without_the_guest": {"neighbours": "1 Si at a mean 2.45 Å, 6 Al at a mean 2.60 Å, 4 Ru at a mean 2.97 Å and 4 C at a mean 3.67 Å", "Voronoi_volume_A3": 14.2}, "guest_off_that_site_A": 0.74, "guest_to_neighbours_A": {"Si": [2.18], "Al": [2.33, 2.61, 2.8, 2.84], "Ru": [2.42], "C": [3.01, 3.22, 3.36]}, "guest_Voronoi_volume_A3": 15.7, "largest_move_of_the_host_A": 0.29, "guest_Bader_charge_e": -1.48, "guest_Hirshfeld_moment_muB": 0.0, "segregation_energy_eV": -1.3}}, {"form": "in place of Ru, 1.1 Å from the plane", "such_places_per_nm2": 0.61, "r²SCAN": {"site_without_the_guest": {"neighbours": "1 Si at a mean 2.40 Å, 6 Al at a mean 2.60 Å, 4 Ru at a mean 2.96 Å and 2 C at a mean 3.27 Å", "Voronoi_volume_A3": 14.1}, "guest_off_that_site_A": 0.59, "guest_to_neighbours_A": {"Al": [2.32, 2.56, 2.67, 2.69, 2.89], "Ru": [2.36, 2.57, 2.64], "Si": [3.03, 3.27, 3.63]}, "guest_Voronoi_volume_A3": 14.7, "largest_move_of_the_host_A": 0.28, "guest_Bader_charge_e": -1.16, "guest_Hirshfeld_moment_muB": 0.0, "segregation_energy_eV": -1.29}}, {"form": "in place of Ru, 0.8 Å from the plane", "such_places_per_nm2": 0.61, "r²SCAN": {"site_without_the_guest": {"neighbours": "2 Si at a mean 2.72 Å, 6 Al at a mean 2.61 Å, 4 Ru at a mean 2.98 Å and 2 C at a mean 3.33 Å", "Voronoi_volume_A3": 14.2}, "guest_off_that_site_A": 0.86, "guest_to_neighbours_A": {"Si": [2.16], "Al": [2.25, 2.58, 2.79], "Ru": [2.37], "C": [2.94, 3.23, 3.29]}, "guest_Voronoi_volume_A3": 15.5, "largest_move_of_the_host_A": 0.27, "guest_Bader_charge_e": -1.52, "guest_Hirshfeld_moment_muB": 0.0, "segregation_energy_eV": -1.06}}, {"form": "in place of Ru, 0.9 Å from the plane (the roomiest site)", "such_places_per_nm2": 0.61, "r²SCAN": {"site_without_the_guest": {"neighbours": "1 C at a mean 2.39 Å, 3 Si at a mean 2.58 Å, 6 Al at a mean 2.77 Å and 4 Ru at a mean 3.22 Å", "Voronoi_volume_A3": 14.6}, "guest_off_that_site_A": 1.04, "guest_to_neighbours_A": {"Al": [2.26, 2.75, 2.76, 2.77], "Si": [2.3], "Ru": [2.47, 2.79], "C": [3.09, 3.22, 3.65]}, "guest_Voronoi_volume_A3": 15.5, "largest_move_of_the_host_A": 0.61, "guest_Bader_charge_e": -1.41, "guest_Hirshfeld_moment_muB": 0.0, "segregation_energy_eV": -0.75}}, {"form": "in place of Ru, 3.3 Å from the plane (the tightest site)", "such_places_per_nm2": 0.61, "r²SCAN": {"site_without_the_guest": {"neighbours": "8 Al at a mean 2.55 Å and 6 Ru at a mean 3.00 Å", "Voronoi_volume_A3": 12.9}, "guest_off_that_site_A": 0.53, "guest_to_neighbours_A": {"Al": [2.32, 2.6, 2.62, 2.66, 2.8, 2.86, 2.89], "Ru": [2.52, 2.56, 2.58]}, "guest_Voronoi_volume_A3": 13.8, "largest_move_of_the_host_A": 0.3, "guest_Bader_charge_e": -1.27, "guest_Hirshfeld_moment_muB": 0.0, "segregation_energy_eV": -0.05}}], "lowest_form": {"segregation_energy_eV": {"r²SCAN": -1.41, "PBEsol": -1.21, "RPBE": -1.33}, "agreement": "The methods agree on the sign. In r²SCAN, PBEsol and RPBE the interface binds the guest. They span 0.20 eV, or 14% of the largest."}, "cohesion": {"method": "The cell is parted between its two materials by 13 Å of vacuum, with a dipole correction, and relaxed. The change in the work of separation is the guest's energy on the faces less that in its lowest form at the interface (Rice and Wang's measure), so a positive one strengthens it and a negative one embrittles it. This is ideal brittle parting, with no plasticity, and it matters only as far as the guest gathers there. r²SCAN relaxed 2 of the potential's forms on the faces. The two materials stay joined at the cell's second interface.", "lab_check": "This sort missed its lab check, of the sign of a guest's effect on adhesion. With the guest in the lowest form that counted on either face, r²SCAN (in some cases r²SCAN+rVV10) had the right sign in 12 of 13 cases where it lowers a measured adhesion, and in 6 of 11 where it raises one (3 of 11 before we found values on oxides' faces unsound, and stopped counting them). With the guest kept on the wire's face those were 9 of 13 and 9 of 11. Most of the measurements are loose, and a bare face can be far more reactive than a real one.", "doubts": ["Some of these results are doubtful; see the notes after them."], "with_the_guest_on_the_face_of_the_wire": {"form": "1.4 Å beyond the outermost plane of the face of RuAl, with one Ru site left empty 1.9 Å away", "r²SCAN": {"site_without_the_guest": {"neighbours": "6 Al at a mean 2.58 Å and 4 Ru at a mean 2.99 Å"}, "guest_off_that_site_A": 1.95, "guest_to_neighbours_A": {"Ru": [2.28], "Al": [2.45, 2.47]}, "largest_move_of_the_host_A": 0.21, "guest_Bader_charge_e": -1.14, "guest_Hirshfeld_moment_muB": 0.01, "change_in_work_function_eV": 0.08, "segregation_energy_eV": -2.82}, "PBEsol": {"guest_Hirshfeld_moment_muB": 0.0}, "RPBE": {"guest_Hirshfeld_moment_muB": 0.0}, "change_in_work_of_separation_eV_per_guest": {"r²SCAN": -1.41, "PBEsol": -1.45, "RPBE": -1.39}, "at_this_coverage": {"r²SCAN": {"J_m2": -0.14, "percent_of_the_clean_work": -3.7}}, "agreement": "The methods agree on the sign. In r²SCAN, PBEsol and RPBE it lowers the work of this parting, which isn't the easiest. They span 0.06 eV, or 4% of the largest."}, "with_the_guest_on_the_face_of_the_other_material": {"form": "1.6 Å beyond the outermost plane of the face of SiC, with one Ru site left empty on the other face", "r²SCAN": {"site_without_the_guest": {"neighbours": "6 Al at a mean 2.58 Å and 4 Ru at a mean 2.99 Å"}, "guest_to_neighbours_A": {"Si": [2.38, 2.39, 2.41], "C": [2.97, 2.97, 2.98]}, "largest_move_of_the_host_A": 0.34, "guest_Bader_charge_e": -1.18, "guest_Hirshfeld_moment_muB": 0.05, "change_in_work_function_eV": -0.03, "segregation_energy_eV": -3.74}, "PBEsol": {"guest_Hirshfeld_moment_muB": 0.06}, "RPBE": {"guest_Hirshfeld_moment_muB": 0.05}, "change_in_work_of_separation_eV_per_guest": {"r²SCAN": -2.32, "PBEsol": -2.51, "RPBE": -2.35}, "at_this_coverage": {"r²SCAN": {"J_m2": -0.23, "percent_of_the_clean_work": -6.0}}, "agreement": "The methods agree on the sign. In r²SCAN, PBEsol and RPBE it lowers the work of separation of the interface. They span 0.19 eV, or 8% of the largest."}, "notes_on_the_results": {"doubts": ["In r²SCAN, PBEsol and RPBE, on the faces, the cell without the guest is magnetic, and the guest can change its moments."]}}, "structure": {"about": "The lowest form at the interface, relaxed in r²SCAN, in Å, from the guest outwards. The interface is normal to z.", "cell": [[-8.948, 8.436, 0.0], [-5.965, -12.655, 0.0], [-0.541, -0.177, 22.971]], "atoms": "S 0.00 0.00 0.00; Si -0.08 -0.03 2.14; Ru 2.37 -0.08 -0.37; Al 0.88 2.16 -0.59; Al 0.88 -2.26 -0.54; Al 0.95 -0.06 -2.62; Al -2.15 2.06 -0.61; C 1.18 1.23 2.60; C 0.45 -1.75 2.57; C -1.81 0.34 2.64; Al -2.23 -2.33 -0.47; Ru -0.62 2.05 -2.60; Al -2.17 -0.05 -2.59; Ru -0.65 -2.21 -2.51; Ru -3.47 -0.09 -0.39; Si 2.88 0.72 1.87; Si 0.63 2.92 1.92; Si 2.20 -2.12 1.89; Si -2.34 2.00 1.93; Si -0.85 -2.96 1.98; Si -3.09 -0.86 1.89; Ru 2.36 2.08 -2.51; Ru 2.35 -2.18 -2.52; Ru -0.79 4.15 -0.37; C -1.09 3.27 2.59; Al 3.83 2.06 -0.46; C 3.45 -0.93 2.60; Ru -0.62 -4.38 0.07; C -2.57 -2.56 2.57; Al 3.94 -2.09 -0.56; Al 3.89 -0.03 -2.48; Ru -0.62 -0.07 -4.59; Si 1.19 1.20 4.48; Ru 2.23 4.24 0.05; Ru 2.43 -4.16 0.00; Si 0.45 -1.77 4.47; Si -1.80 0.34 4.51; Ru -3.62 2.07 -2.56; Ru -3.58 -2.18 -2.58; Al 0.84 4.18 -2.49; Al 0.88 -4.29 -2.44; Al 0.89 2.05 -4.66; C 1.95 4.13 2.47; Al 0.88 -2.16 -4.65; Ru 2.40 -0.04 -4.63; C 4.15 1.98 2.54; C 2.70 -3.87 2.44; C -0.30 -4.69 2.48; Al -2.10 4.17 -2.59; C -4.07 2.41 2.52; Ru 5.36 -0.01 -0.28; C 1.70 -0.51 5.08; C -0.54 1.60 5.11; Al -2.12 -4.31 -2.50; C -1.28 -1.36 5.10; Al -5.01 -2.15 -0.55; C -4.79 -0.52 2.66; Si -1.50 4.96 1.85; Al -5.06 2.10 -0.53; Ru -3.55 4.21 -0.39; Al -2.13 2.05 -4.67; Si 3.73 3.66 1.87; Al -2.13 -2.16 -4.68; Si -1.05 3.28 4.46; Al -5.08 -0.04 -2.50; Si 5.19 -1.25 1.89; Si 1.43 -5.17 1.93; Si -3.80 -3.83 1.85; Si 3.44 -0.94 4.46; Ru -3.72 -4.32 -0.47; Si -2.55 -2.59 4.45; Si -5.33 1.08 1.88; Ru -3.63 -0.05 -4.65; C 2.45 2.44 5.08; Al 3.83 4.19 -2.45; C 0.95 -3.48 5.04; Al 3.85 -4.25 -2.47; C -3.53 0.76 5.10; Ru 5.33 2.14 -2.49; Ru -0.61 4.17 -4.64; Ru -0.62 -4.27 -4.59; Ru 5.36 -2.15 -2.58; Al 0.72 6.26 -0.56; Si 5.87 1.47 1.90; Si 1.46 5.86 1.94; Si -4.49 4.11 1.82; Si 1.96 4.12 4.42; Al 3.86 2.08 -4.64; Al 3.84 -2.15 -4.64; Si 4.17 1.99 4.43; Si -1.57 -5.94 1.91; Si -4.04 2.43 4.42; Ru -6.46 -0.09 -0.20; Si 2.69 -3.90 4.40; Al 0.97 -6.39 -0.51; Si -0.31 -4.72 4.43; Si -6.06 -1.69 1.92; Si -4.77 -0.51 4.49; Ru 2.36 4.17 -4.60; Ru 2.36 -4.27 -4.61; C -0.28 6.24 2.55; Al -2.07 6.40 -0.54; Al -2.19 -6.36 -0.59; Al 0.87 -0.06 -6.70; C 0.22 4.54 5.05; C -3.27 5.42 2.47; Ru -0.65 6.29 -2.60; C -2.79 3.70 5.05; Ru -0.61 -6.36 -2.47; C 3.93 -2.64 5.04; C 4.68 0.32 5.09; C -3.27 -5.54 2.56; C -2.03 -4.30 5.06; C -5.52 -3.42 2.54; C -4.27 -2.20 5.11; Al -2.11 -0.05 -6.72; Ru 5.34 -0.03 -4.60; Ru -0.61 2.06 -6.75; Ru -0.62 -2.16 -6.75; Ru 2.33 6.24 -2.54; Al 6.81 2.12 -0.50; Si 1.70 -0.51 6.96; Si -0.53 1.60 6.99; Al -5.11 2.06 -4.66; Ru -3.63 4.18 -4.64; Ru 2.38 -6.35 -2.50; Si -1.28 -1.37 6.98; Al -5.10 -2.15 -4.66; Ru -3.60 -4.27 -4.64; Ru -6.59 -2.12 -2.54; Ru 2.34 2.06 -6.73; Ru 2.36 -2.16 -6.75; C 1.91 -6.85 2.56; C -0.03 -0.11 7.60; Si -0.29 6.24 4.43; Si -3.27 5.39 4.39; Al 3.86 -0.04 -6.73; Si 2.46 2.42 6.98; Si -3.28 -5.56 4.44; Si 0.95 -3.49 6.95; Si -3.52 0.76 6.97; Si -5.52 -3.45 4.44; Al 0.87 6.29 -4.68; Al 0.86 -6.36 -4.62; Ru -3.60 2.06 -6.74; Al 0.86 4.18 -6.72; Ru -3.61 -2.15 -6.78; Al 0.86 -4.26 -6.73; C 3.21 5.38 5.00; C 5.42 3.27 5.04; C -1.00 -7.67 2.40; Al -2.12 6.28 -4.69; Al -2.12 -6.37 -4.62; C 0.19 -6.42 5.02; C -2.27 2.02 7.58; C 0.74 2.85 7.61; C 3.18 -5.59 5.04; C 2.19 -2.22 7.56; C 2.96 0.72 7.59; Al -2.12 4.18 -6.73; Ru 5.35 4.20 -4.58; Si -0.80 7.94 1.89; C -3.00 -0.94 7.60; C -0.78 -3.07 7.61; Al -2.11 -4.25 -6.73; C -6.52 -0.11 5.07; Si 0.22 4.53 6.96; Si -2.78 3.69 6.95; Si 1.93 -6.85 4.43; Si 3.94 -2.64 6.94; Si 4.69 0.31 6.97; Ru -0.70 -8.39 -0.10; Si -2.03 -4.32 6.96; Si 0.83 -8.20 1.80; Ru -0.59 8.42 -0.44; Si -4.26 -2.20 6.98; Al -5.12 -0.04 -6.76; Al 6.83 2.08 -4.63; C -2.02 6.63 5.09; Al 3.85 4.17 -6.70; Al 0.85 8.39 -2.61; Al 0.89 -8.46 -2.41; Ru 5.35 2.08 -6.73; Ru -0.61 -0.07 -8.83; Al 3.83 -4.27 -6.75; Ru 5.33 -2.15 -6.75; Si -1.02 -7.71 4.37; Al -2.14 8.44 -2.50; C -2.49 8.32 2.67; C 0.96 7.50 5.06; Ru 2.35 -0.06 -8.83; Al 0.84 2.08 -8.87; Al 0.89 -2.17 -8.85; C -1.52 4.93 7.59; C 3.70 3.69 7.57; Ru -0.62 6.30 -6.76; C 1.45 -5.18 7.56; Ru -0.66 -6.36 -6.73; C 5.18 -1.39 7.58; C -5.25 1.14 7.58; Al -2.07 2.07 -8.83; C -3.75 -3.90 7.59; Si 3.21 5.37 6.92; Al -2.13 -2.15 -8.88; Si 5.43 3.26 6.93; Si 0.20 -6.44 6.93; Si 3.19 -5.60 6.95; Si -0.04 -0.09 9.47; Si -6.50 -0.11 6.95; Ru 2.36 6.29 -6.77; Ru 2.34 -6.37 -6.73; Ru -3.59 -0.04 -8.88; Ru -0.64 8.40 -4.64; C 1.48 5.79 7.56; Ru -6.59 -2.14 -6.76; C -4.53 4.11 7.56; C 5.94 1.58 7.56; Al 3.78 2.06 -8.75; C -1.53 -6.02 7.55; Si -2.51 8.33 4.50; Ru -0.65 4.21 -8.85; Si -2.02 6.63 6.97; C -5.99 -1.80 7.59; Ru -0.65 -4.23 -8.87; Al 3.84 -2.16 -8.84; Ru 2.35 -8.46 -4.59; Si -2.28 2.03 9.47; Si 2.21 -2.23 9.45; Si 0.74 2.83 9.52; Si -2.99 -0.92 9.48; Si 2.98 0.72 9.50; Ru 2.34 4.18 -8.80; Si -0.76 -3.13 9.52; Ru 2.35 -4.29 -8.90; C 1.25 1.12 10.08; C 1.15 -9.86 2.57; Si 0.96 7.49 6.95; C -1.75 0.36 10.13; Al -5.06 2.08 -8.75; C 0.43 -1.80 10.16; Ru 5.33 -0.01 -8.85; Ru -3.61 4.18 -8.84; Al -5.09 -2.14 -8.88; Ru -3.59 -4.26 -8.90; C -0.99 3.23 10.11; C -2.53 -2.63 10.13; C 3.47 -1.02 10.15; Si -1.52 4.91 9.50; Al 0.87 8.40 -6.75; Si 3.74 3.67 9.47; Al 0.87 -8.47 -6.72; Al 0.91 -0.04 -10.81; Si 1.18 -9.83 4.44; Al 0.78 -6.35 -8.78; Si 1.46 -5.22 9.47; Si -5.25 1.16 9.50; Si -3.76 -3.92 9.48; Si 5.22 -1.41 9.49; Al 0.88 6.30 -8.90; C -1.27 9.60 5.10; C -0.76 7.90 7.58; Al -2.12 8.40 -6.74; Al -2.02 0.03 -10.85; Al -2.15 6.31 -8.82; C 4.24 1.98 10.05; C -4.01 2.43 10.04; C 0.71 -8.13 7.54; Ru 5.34 4.16 -8.83; Al -2.10 -6.37 -8.90; C 2.65 -3.91 10.10; C -4.73 -0.58 10.11; C 2.02 4.13 10.21; C -0.27 -4.84 10.09; Si 1.47 5.81 9.46; Ru -0.69 2.10 -11.00; Si -4.53 4.11 9.46; Si 5.95 1.58 9.47; Ru -0.66 -2.14 -11.08; Si -1.53 -6.06 9.45; Si -6.01 -1.79 9.48; Al 6.87 2.07 -8.83; Ru 2.31 2.04 -10.96; Al 3.82 -0.08 -10.83; Ru 2.36 -2.21 -11.09; Al 0.82 4.15 -10.84; Ru -3.61 2.15 -10.88; Al 0.80 -4.25 -10.88; C -0.26 6.20 10.04; C -3.27 5.31 10.10; Al -2.14 4.22 -10.90; Si -1.27 9.60 6.97; Ru -3.55 -2.10 -11.20; Al -2.14 -4.35 -10.91; C -3.24 -5.58 10.10; Al -5.02 -0.05 -10.91; C -5.48 -3.48 10.15; Ru 5.17 2.08 -10.83; Al 3.80 4.19 -10.81; Ru -0.62 8.40 -8.87; Al 3.83 -4.27 -10.91; C 1.98 -6.89 10.06; Si -0.78 7.90 9.48; Ru 5.39 -2.13 -10.94; Si 0.73 -8.11 9.42; Ru 2.33 -8.43 -8.91; Ru -0.58 6.32 -11.02; C -0.99 -7.73 10.06; Ru -0.50 -6.40 -11.01; Ru 2.39 -6.48 -10.82; Ru 2.40 6.19 -11.07; Ru -6.61 -2.07 -10.96; C -2.49 8.32 10.02; Al 0.91 8.42 -10.87; Al 0.77 -8.58 -10.97; Al -2.12 8.45 -10.89; C 1.22 -9.80 10.07"}, "notes_on_the_results": {"doubts": ["In r²SCAN, at the interface, the cell without the guest is magnetic, which may be an artefact."]}, "run_times": ["relaxations with the learned potential PET-MAD, which propose the guest's sites, 3 runs (128 to 316 atoms): 81 to 968 s each on 16 vCPUs (AMD EPYC).", "r²SCAN relaxation, 2 runs (128 atoms): 93 to 234 s each on 8 vCPUs (AMD EPYC).", "r²SCAN single point, with a search for lower electronic states, in the DFT code (128 atoms): 162 s on 16 vCPUs (AMD EPYC).", "r²SCAN single point, with a search for lower electronic states, in the DFT code (128 atoms): 33 s on one H100.", "PBEsol stresses of the perfect crystal, for its lattice, in the DFT code (2 atoms): 5 s on 16 vCPUs (AMD EPYC).", "PBEsol single point, with a search for lower electronic states, in the DFT code, 6 runs (128 to 316 atoms): 16 to 41 s each on one H200.", "PBEsol single point, with a search for lower electronic states, in the DFT code (128 atoms): 22 s on one H100.", "RPBE stresses of the perfect crystal, for its lattice, in the DFT code (2 atoms): 5 s on 16 vCPUs (AMD EPYC).", "RPBE single point, with a search for lower electronic states, in the DFT code, 6 runs (128 to 316 atoms): 19 to 42 s each on one H200.", "RPBE single point, with a search for lower electronic states, in the DFT code (128 atoms): 21 s on one H100.", "r²SCAN relaxation, 18 runs (316 atoms): 12 to 67 s each on one H200.", "r²SCAN single point, with a search for lower electronic states, in the DFT code, 15 runs (316 atoms): 70 to 324 s each on one H200."]}